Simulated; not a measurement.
{"formula": "MnIr3", "space_group": "I4/mmm", "property": "magnetic ground state among collinear orders", "method": {"name": "r²SCAN", "program": "dft", "known_error": "On metals of V to Ni other than oxides and halides in our tests, it told rightly whether a magnet has a net moment or is an antiferromagnet in 82 of 96, made strong magnets' net moments 14% too large on average, and gave moments to 13 of 22 that have no magnetic order. Its competing phases and elements may have used one too. Put on one zero, their energies agreed within 0.13 meV per atom in nine of ten, but about one magnetic run in fifty ended in another state."}, "notes": ["The moments are spins alone, and a site's is that within a sphere whose radius is about 0.4 of its atom's shortest bond.", "The values with spin–orbit coupling rest on a further run, with no atom moved and the spins started along c. All the others leave it out.", "Plain r²SCAN's moments in the antiferromagnetic metals that we tested were about right where the measured ones are large, but 1 to 2 μB too high where those are about 2 μB or less. Plain r²SCAN also gives moments, small or large, to many metals that have no magnetic order."], "caution": "Some of these results are doubtful; see the notes after them.", "structure": {"cell": {"a": 3.817, "c": 7.659}, "sites": [["Mn", "2a", 0, 0, 0], ["Ir", "2b", 0, 0, 0.5], ["Ir", "4d", 0, 0.5, 0.25]], "relaxed_in": "r²SCAN", "starting_structure": "a calculated one from the Alexandria database"}, "values": {"magnetic_order": "antiferromagnetic", "kind_of_order_is_decided_in_this_method": true, "net_moment_μB_per_formula_unit": 0.0, "site_moments_μB": {"Mn": [3.51, -3.51]}, "with_spin_orbit": {"sizes_of_spin_moments_μB": {"Mn": 3.51}}, "without_it_on_the_same_k_points": {"sizes_of_spin_moments_μB": {"Mn": 3.53}}, "list_of_orders": [{"order": "the ground state's order (spins opposed in none of the Mn–Mn pairs at 3.82 Å and all at 4.68 Å)", "energy_meV_per_magnetic_atom": -177}, {"order": "spins opposed in half of the Mn–Mn pairs at 3.82 Å and half at 4.68 Å", "energy_meV_per_magnetic_atom": -115}, {"order": "spins opposed in half of the Mn–Mn pairs at 3.82 Å and 3/4 at 4.68 Å", "energy_meV_per_magnetic_atom": -107}, {"order": "spins opposed in all of the Mn–Mn pairs at 3.82 Å and half at 4.68 Å", "energy_meV_per_magnetic_atom": -103}, {"order": "parallel spins", "energy_meV_per_magnetic_atom": 0}]}, "ground_state": {"method": "r²SCAN", "program": "dft", "energy_above_hull_meV_per_atom": 16}, "notes_on_the_results": {"notes": ["By their coarse meshes of k-points, the list's energies can be several meV off.", "Learned potentials relaxed some other structures of this formula and put them higher, and DFT didn't calculate them, so one may still be lower.", "Spins are parallel out to 3.82 Å, and opposed in all of the Mn–Mn pairs at 4.69 Å and in none at 5.40 Å. The spins form alternating (001) layers, 3.8 Å apart.", "This is the lowest state found from five collinear starts. The list's distances and energies, per Mn, are from rougher runs with fewer k-points, on the structure relaxed from parallel spins. With the two compared states relaxed and with the full k-points, this state lies 167 meV per Mn below parallel spins."]}}